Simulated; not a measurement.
{"formula": "Si3N4", "space_group": "P6_3/m", "property": "point defect", "of": {"defect": "Au on Si's site"}, "method": {"name": "r²SCAN supercell at one k-point, searched from several starting structures in PBEsol, corrected for its size, and set against HSE06's band edges", "program": "VASP 6.6.1, with our DFT code for the band edges and the permittivity, and pydefect 0.10.1 for the correction", "known_error": "Twenty-nine levels of Ti to Cu, nearly all in tetrahedral semiconductors, were 0.2 eV from measured ones on average, but both in gaps of over 3.5 eV were 0.8 too high; formation energies were 0.5 eV off for Schottky and Frenkel pairs, nearly all in halides, and a like calculation of neutral oxygen vacancies was 0.8 eV off; those tests had no 4d or 5d guest."}, "notes": ["Spin–orbit coupling is left out, though it is strong in the 5d shell of Au, so any level or spin that involves that shell is less sure.", "The remaining notes are on the crystal's structure and ground state.", "The gap in r²SCAN is typically 20 to 30% too narrow, by our tests."], "caution": "Some of these results are doubtful; see the notes after them.", "structure": {"cell": {"a": 7.606, "c": 2.906}, "sites": [["Si", "6h", 0.1755, 0.4061, 0.25], ["N", "2c", "1/3", "2/3", 0.25], ["N", "6h", 0.3303, 0.2991, 0.25]], "relaxed_in": "r²SCAN", "starting_structure": "a measured one from the Crystallography Open Database"}, "values": {"host_band_gap_eV": 5.77, "stable_charges": null, "transition_levels": [{"charges": "+1/0", "above_valence_band_eV": null, "below_conduction_band_eV": null}, {"charges": "0/-1", "above_valence_band_eV": null, "below_conduction_band_eV": null}, {"charges": "-1/-2", "above_valence_band_eV": 2.61, "below_conduction_band_eV": 3.16}, {"charges": "-2/-3", "above_valence_band_eV": 3.38, "below_conduction_band_eV": 2.39}], "formation_energy_with_fermi_level_at_valence_band_top_eV": {"+1": 8.41, "0": null, "-1": 10.66, "-2": 13.27, "-3": 16.65}, "formation_energy_with_fermi_level_in_mid_gap_eV": 7.5, "growth_for_these_energies": {"favours_the_defect": "most", "chemical_potentials_from_elements_at_0_K_eV": {"Au": 0.0, "Si": -1.62}, "in_equilibrium_with": ["elemental Au", "N₂ gas at 1000 K and 1 bar"]}, "unpaired_electrons": {"+1": null, "0": null, "-1": null, "-2": 1, "-3": 0}, "capture_of_a_carrier": {"charge_before": -1, "captures": "electron", "zero_phonon_line_eV": 3.16, "relaxation_energy_eV": 0.63, "mean_phonon_energy_meV": null, "huang_rhys_factor": null, "classical_barrier_to_nonradiative_capture_eV": null, "emission_peak_if_radiative_eV": 2.53, "emission_width_at_300_K_eV": null}}, "ground_state": {"method": "r²SCAN", "program": "our DFT code", "energy_above_hull_meV_per_atom": 0, "magnetic_order": "none"}, "notes_on_the_results": {"notes": ["Charges from +3 to −3 were calculated, in a supercell of 84 atoms whose images lie 9.6 Å apart. There, at one mean-value k-point, away from Γ, VASP relaxed a range of defect structures with PBEsol, and then, with r²SCAN, the best at each charge that the defect held. A relaxation stops, often at its first step in the second functional, once it is predicted to gain under 4 meV more in the first or 8 meV in the second, and that gain is counted. One that runs out of steps may have up to 50 meV left. The size correction (after Kumagai and Oba) uses a static permittivity of 7.7.", "Aligned by the mean electrostatic potential, HSE06's valence-band top lies 0.68 eV below r²SCAN's, and its conduction-band bottom 0.11 eV above r²SCAN's, whose gap is 4.98 eV with the supercell's settings. Unless it is said below, a deep level stays put while those edges move, so its depth changes by that edge's shift.", "With r²SCAN, VASP also ran the states that are stable or nearly so in a larger supercell, of 168 atoms whose images lie 13.2 Å apart, but at a charge of +2, a carrier that was held in the first cell didn't stay localised there. So they all keep the first cell's energies, of which that state's is less sure than usual.", "At a charge of −1, it has 4 N at 1.98 to 2.23 Å, where Si had 4 N at 1.73 Å, and lies 0.4 Å off the site. At a charge of −2, with one unpaired electron and 77% of the atoms' spin on one Au and one N, it has 4 N at 2.03 to 2.22 Å, where Si had 4 N at 1.73 Å, and lies 0.3 Å off the site. At a charge of 0, with one unpaired electron and 60% of the atoms' spin on one Au and one N, it has 4 N at 1.96 to 2.15 Å, where Si had 4 N at 1.73 Å, and lies 0.4 Å off the site. At a charge of +1, with two unpaired electrons and 64% of the atoms' spin on one Au and two N, it has 4 N at 1.95 to 2.13 Å, where Si had 4 N at 1.73 Å, and lies 0.3 Å off the site. At a charge of −3, it has 4 N at 2.03 to 2.43 Å and 1 Si at 2.42 Å, where Si had 4 N at 1.73 Å, and lies 0.6 Å off the site, and one N atom has moved 0.9 Å away from the defect's site.", "At a charge of −1 the defect can capture an electron from the conduction-band bottom, which frees 3.16 eV. The atoms then move, and give 0.63 eV to phonons, so the emission peaks at 2.53 eV. Of that relaxation, 0.27 eV is the correction for the cell's size, mostly for the ions' polarisation beyond it. The motion and its forces are only those within the cell. By the forces that set off that motion, the phonons' mean energy is 92 meV, and so the Huang–Rhys factor is 6.8. That makes the band 0.57 eV wide at half its height in the cold, and 0.58 eV at 300 K. The two states' parabolas cross 2.5 eV up, which is the classical barrier to capture without light. The atoms can also come to rest in another structure, as the check of that charge shows, and the energy that they give to phonons includes the further fall from there. Any error in HSE06's gap passes into these energies. One pair of parabolas doesn't describe a move with two such ends, so the phonons' energy, the Huang–Rhys factor, the width and the barrier can't be trusted. This isn't the light of a transition within Au's own d or f shells, which wasn't calculated. The electron is taken from its band's edge, though by this method it first traps itself in this crystal, by perhaps 0.28 eV, which would lower the zero-phonon line by as much. In our tests in GaN, this method's emission peaks were 0.15 to 0.9 eV too low.", "Where Au has a partly filled d or f shell, its levels are less sure, since r²SCAN misplaces such a shell. The spin isn't settled, since with no unpaired electrons the charge of +1 lies only about 0.08 eV higher than with two; and with two unpaired electrons the charge of −1 lies only about 0.03 eV higher than with none. As a check on the capture, its final charge was relaxed in r²SCAN from the initial charge's structure. It ended in another structure, 0.03 eV above the state that is counted, or 0.07 eV above it with the size correction.", "These numbers aren't settled, and are only for information. With the Fermi level at the valence-band top, the formation energy came out at 8.55 eV at a charge of +2.", "With the Fermi level at the valence-band top, the formation energy is 10.43 eV at a charge of +3. By these runs that charge is never stable, and in a larger cell the defect may not keep it.", "N₂ is taken as no richer than at 1000 K and 1 bar, and all else is at 0 K. With the Fermi level near enough to the conduction-band bottom its energy is below zero, so it would form until it had pushed the Fermi level back. The supercell's shape and volume were held, and the strain around this Au reaches its images, so the formation energies may be too high or too low.", "The size correction reaches 2.0 eV, so the energy at a charge of −3 is less sure. Each charge's spin was chosen at a k-point that splits degenerate levels, and in PBEsol unless another came close there, so a higher one may be the true one. Only the nearest neighbours are listed, so longer bonds may be left out. HSE06 often makes so wide a gap too narrow, by a few tenths of an eV or, in the widest, by over 2 eV, so levels may lie further from one edge or both than is given, and one just inside the true gap may be missed. The edges' error also passes into the formation energies of charged states, and of those with a shallow or localised carrier.", "At some charges this defect may be lower with a carrier that traps itself beside it, since such a trap wasn't sought at every charge. So the values that this is likeliest to change aren't given, and the others are for the structures that were found."]}, "run_times": {"this_property": ["Our DFT code, r²SCAN single point (14 atoms, 72 k-points): 5 s on 4 vCPUs (AMD EPYC).", "Our DFT code, HSE06 single point with band energies (14 atoms, 63 k-points, bands at 6 k-points): 34 s on 16 vCPUs (AMD EPYC).", "Our DFT code, r²SCAN single point with band energies (14 atoms, 160 k-points, bands at 4 k-points): 6 s on 4 vCPUs (AMD EPYC).", "Our DFT code, r²SCAN DFPT Γ-point phonons, permittivity and Born charges with their ground state (14 atoms, 72 k-points, further k-points of its own for the field's response): 18 s on 16 vCPUs (AMD EPYC).", "pydefect, finite-size charge corrections, 53 runs: 1 to 3 s each on 4 vCPUs, summing to 2.2 min.", "Its runs, timed or not, include those on the perfect crystal, and any on an element, but not those behind its hull of competing phases."]}}